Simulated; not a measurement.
{"formula": "Sc3CoZn", "space_group": "Fmmm", "property": "Bader charges", "method": {"name": "r²SCAN, with Bader's analysis of the density", "program": "our DFT code", "known_error": "In our tests on over 100 crystals, our DFT code's and VASP's mean charges of an element differed by 0.01 e in the median, and by about 0.3 e at most, in perchlorates, where our DFT code's match a calculation with all the electrons."}, "notes": ["Sites are numbered by element in the order of the structure's list, and are given only where an element's atoms differ by 0.05 e or more.", "A Bader charge is not an oxidation state: in a salt it's usually smaller, and in an alloy it also counts how the atoms share the space.", "Our own script averages the atoms' charges, and gives any maximum of the density on a bond between two like atoms of a non-metal or metalloid to those atoms.", "Electrons between the atoms, as in an electride, count as an atom's unless the density has a maximum there.", "The remaining notes are on the crystal's structure and ground state.", "r²SCAN puts the magnetic metals Cr, Fe and Co too low in energy beside many of their compounds, so one that has been made can seem unstable, most of all where that element is among its competing phases."], "caution": "The crystal's structure or ground state is in some doubt; see the notes after the results.", "structure": {"cell": {"a": 5.789, "b": 8.571, "c": 14.935}, "sites": [["Sc", "8i", 0, 0, 0.1989], ["Sc", "16m", 0, 0.1897, 0.394], ["Co", "8f", 0.25, 0.25, 0.25], ["Zn", "8g", 0.2018, 0, 0]], "relaxed_in": "r²SCAN", "starting_structure": "a calculated one from the Alexandria database"}, "values": {"mean_charges_e": {"Sc": 1.32, "Co": -2.33, "Zn": -1.62}, "charges_of_unlike_sites_e": {"Sc1": 1.38, "Sc2": 1.29}, "mean_basin_volumes_Å3": {"Sc": 13.0, "Co": 26.1, "Zn": 27.4}}, "ground_state": {"method": "r²SCAN", "program": "our DFT code", "energy_above_hull_meV_per_atom": 66, "magnetic_order": "antiferromagnetic"}, "notes_on_the_results": {"notes": ["The remaining notes are on the crystal's structure and ground state.", "DFT often gives a metal weak moments that the real one lacks, so this one's may not be real."]}, "run_times": {"this_property": ["Our DFT code, r²SCAN single point with Bader charges, 2 runs (20 atoms, 240 k-points, spin-polarised): 2.3 to 2.4 min each on 16 vCPUs (AMD EPYC)."]}}